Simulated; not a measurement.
{"formula": "CdGeAs2", "space_group": "I-42d", "property": "point defect", "of": {"defect": "In on Cd's site"}, "method": {"name": "HSE06 supercell at one k-point, with the atoms held where r²SCAN+rVV10 left them after a search in PBEsol, and corrected for its size", "program": "VASP 6.6.1, with our DFT code for the band gap and the permittivities, and pydefect 0.10.1 for the correction", "known_error": "Twenty donors' levels were 0.13 eV from measured ones on average, but the eight deeper than 0.1 eV were 0.3 off and the worst 1.2."}, "notes": ["Charges from +1 to −1 were calculated, in a supercell of 48 atoms whose images lie 11.0 Å apart. There, at one mean-value k-point, away from Γ, VASP relaxed eight defect structures with PBEsol, and then, with r²SCAN+rVV10, the best at each charge that the defect held. A relaxation stops, often at its first step in the second functional, once it is predicted to gain under 4 meV more in the first or 8 meV in the second, and that gain is counted. One that runs out of steps may have up to 50 meV left. The size correction (after Kumagai and Oba) uses a static permittivity of 15.2 to 15.7 by axis, from our DFT code's perturbation theory with r²SCAN. That functional gives this crystal a direct gap of only 0.18 eV, so the permittivity is a rough one, from a coarse k-mesh that avoids the points of high symmetry.", "A shallow level's depth isn't the hybrid's own, since the model takes its mass and permittivity from the study in r²SCAN."], "caution": "Some of these results are doubtful; see the notes after them.", "structure": {"cell": {"a": 5.957, "c": 11.236}, "sites": [["Cd", "4a", 0, 0, 0], ["Ge", "4b", 0, 0, 0.5], ["As", "8d", 0.2784, 0.25, 0.125]], "relaxed_in": "r²SCAN+rVV10", "starting_structure": "a calculated one from the Materials Project"}, "values": {"host_band_gap_eV": 0.52, "stable_charges": [1, 0], "transition_levels": [{"charges": "+1/0", "above_valence_band_eV": 0.52, "below_conduction_band_eV": 0.0, "kind": "shallow donor"}]}, "ground_state": {"method": "r²SCAN+rVV10", "program": "our DFT code", "energy_above_hull_meV_per_atom": 0, "magnetic_order": "none"}, "notes_on_the_results": {"notes": ["VASP then ran HSE06 on two of the defect's structures and on the perfect cell, with the atoms held. Those are the states that were stable in r²SCAN or might become so, and the hybrid hasn't tested any other charge. The valence-band top is the perfect cell's highest level, moved by r²SCAN's step from its k-point to the true top, and the gap of 0.5 eV is HSE06's by our DFT code.", "As the Fermi level rises through the gap, the defect's charge goes from +1 to 0. (+1/0) is shallow: no deeper state of its electron was found, and a hydrogen-like model with a calculated band mass of 0.055 free-electron masses binds it by under 0.01 eV. No negative state was found to be stable in the gap.", "Counting from the valence-band top, the study from r²SCAN+rVV10's energies, in the same gap, has (+1/0) shallow, under 0.01 eV from the conduction-band bottom by a hydrogen-like model.", "At a charge of +1, it has 4 As at 2.64 Å, where Cd had 4 As at 2.63 Å.", "In HSE06 some of the charge is in a band at a charge of 0, so that state is left out.", "At a charge of −1 the extra electrons spread widely from each of the search's usual starting structures that settled in PBEsol, whose conduction band lies too low. So three distorted starting structures were relaxed again at a k-point where that band lies 0.26 eV higher. The lowest structure that kept those electrons localised was relaxed in r²SCAN+rVV10 at the usual k-point, and kept them there too.", "These further numbers aren't settled. A state at a charge of 0 isn't counted, since some of the charge is in a band. If it is counted, then by HSE06's own states, at +1 and 0, (+1/0) lies 0.93 eV inside the conduction band. The energy of so spread an electron depends on the cell. At its one k-point, the perfect crystal's lowest empty level lies 1.26 eV above the conduction-band bottom, and the electron gains up to 0.11 eV by exchange with itself.", "With so narrow a gap in r²SCAN the bands are far from parabolic, so the band mass is rough, and so is a shallow level's depth. Only the nearest neighbours are listed, so longer bonds may be left out.", "The remaining notes are on the crystal's structure and ground state.", "In r²SCAN+rVV10, a gap as narrow as this crystal's is often half the real one, or less."]}, "run_times": {"this_property": ["Our DFT code, r²SCAN single point, 2 runs (8 atoms): 5 s (75 k-points) and 8 s (200 k-points) on 4 vCPUs (AMD EPYC).", "Our DFT code, r²SCAN single point with band energies, 4 runs (8 atoms): from 6 s (147 k-points, bands at 3 k-points) to 13 s (5×5×5 k-mesh, bands at 4 k-points) on 4 vCPUs (AMD EPYC), summing to 39 s.", "Our DFT code, HSE06 single point (8 atoms, 75 k-points): 23 s on 16 vCPUs (AMD EPYC).", "Our DFT code, HSE06 single point with band energies (8 atoms, 75 k-points, bands at 3 k-points): 57 s on 16 vCPUs (AMD EPYC).", "Our DFT code, r²SCAN DFPT permittivity and Born charges with their ground state (8 atoms, 75 k-points): 13 min on 4 vCPUs (AMD EPYC).", "Our DFT code, r²SCAN DFPT Γ-point phonons with their ground state (8 atoms, 75 k-points): 9.9 min on 16 vCPUs (AMD EPYC).", "pydefect, finite-size charge corrections, 9 runs: 2 to 3 s each on 4 vCPUs, summing to 20 s.", "Its runs, timed or not, include those on the perfect crystal, and the semilocal search for the defect's structures."]}}